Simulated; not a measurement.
{"formula": "YRh3C", "space_group": "Pm-3m", "property": "core-level shift in X-ray photoemission", "of": {"line": "Rh 3d", "reference": "rhodium, in space group 225"}, "method": {"name": "r²SCAN without spin–orbit coupling, with a core electron lifted to the Fermi level on one atom in a supercell of 40 atoms, and the valence electrons relaxed (ΔSCF). Our own script subtracts the reference crystal's result", "program": "VASP 6.6.1", "known_error": "In our tests on 43 lines of metals it missed the measured shifts by 0.3 eV on average, and Pd's and Pt's in intermetallics were about 0.6 too high."}, "notes": ["A positive shift is a higher binding energy than the reference's. The initial-state part is from the level's depth in the ground state, and the screening part is positive where the hole is screened less well than in the reference. Satellites, vibrations and surfaces are left out.", "The level's depth is from the crystal's own cell, and the screening part from two runs of the supercell with the same settings, with the hole and without. There the hole's atom is a species of its own, and the others may have softer PAW files.", "The reference was calculated at its measured structure."], "values": {"binding_energy_from_the_fermi_level_eV": 307.28, "binding_energy_shift_eV": 0.08, "initial_state_part_eV": -0.22, "screening_part_eV": 0.3, "counted_from": "the Fermi level", "reference_counted_from": "the Fermi level"}, "structure": {"cell": {"a": 4.151}, "sites": [["Y", "1a", 0, 0, 0], ["Rh", "3c", 0, 0.5, 0.5], ["C", "1b", 0.5, 0.5, 0.5]], "relaxed_in": "r²SCAN", "starting_structure": "a calculated one from the Materials Project"}, "ground_state": {"method": "r²SCAN", "program": "our DFT code", "energy_above_hull_meV_per_atom": 8, "magnetic_order": "none"}, "run_times": {"this_property": ["VASP, r²SCAN ground state with its core levels, 2 runs: 19 s (1 atom, 25×25×25 k-mesh) and 36 s (5 atoms, 1,372 k-points) on 16 vCPUs (AMD EPYC).", "VASP, r²SCAN ΔSCF core-level binding energy from a ground state and a core-hole run, 2 runs: 7.0 min (27 atoms, 4×4×4 k-mesh) and 9.2 min (40 atoms, 54 k-points) on 16 vCPUs.", "Together these used 4.6 vCPU-hours.", "Its runs, timed or not, include those on its reference."]}}